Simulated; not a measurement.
{"formula": "Cs5BiMo4O16", "space_group": "C2/c", "property": "point defect", "of": {"defect": "Mo vacancy", "site_is_one_of": [["Mo", "8f", 0.2094, 0.3122, 0.6386], ["Mo", "8f", 0.2247, 0.0725, 0.6468]]}, "method": {"name": "r²SCAN supercell at one k-point, searched from several starting structures in PBEsol, corrected for its size, and set against HSE06's band edges", "program": "VASP 6.6.1, with our DFT code for the band edges and the permittivity, and pydefect 0.10.1 for the correction"}, "notes": ["Charges from +2 to −6 were calculated, in a supercell of 104 atoms whose images lie 11.0 Å apart. There, at one mean-value k-point, away from Γ, VASP relaxed 78 defect structures with PBEsol, and then, with r²SCAN, the best at each charge that the defect held. A relaxation stops, often at its first step in the second functional, once it is predicted to gain under 4 meV more in the first or 8 meV in the second, and that gain is counted. One that runs out of steps may have up to 50 meV left. The size correction (after Kumagai and Oba) uses a static permittivity of 7.6 to 14.1 by axis.", "The band edges are HSE06's, by our DFT code, 4.9 eV apart. Aligned by the mean electrostatic potential, HSE06's valence-band top lies 0.55 eV below r²SCAN's, and its conduction-band bottom 0.30 eV above r²SCAN's, whose gap is 4.03 eV with the supercell's settings. These values leave out spin–orbit coupling, which narrows the ground state's gap by 0.45 eV. Unless it is said below, a deep level stays put while those edges move, so its depth changes by that edge's shift.", "Only the nearest neighbours are listed, so longer bonds may be left out.", "The remaining notes are on the crystal's structure and ground state.", "With spin–orbit coupling a gap in r²SCAN is usually too narrow, so it needn't be nearer the real one than the gap without."], "caution": "Some of these results are doubtful; see the notes after them.", "values": {"stable_charges": null, "transition_levels": null, "formation_energy_with_fermi_level_at_valence_band_top_eV": null, "formation_energy_with_fermi_level_in_mid_gap_eV": null}, "structure": {"cell": {"a": 8.393, "b": 25.449, "c": 10.475, "beta": 109.98}, "sites": [["Cs", "4e", 0, 0.0606, 0.25], ["Cs", "8f", 0.1106, 0.4405, 0.9434], ["Cs", "8f", 0.121, 0.1879, 0.948], ["Bi", "4e", 0, 0.3043, 0.25], ["Mo", "8f", 0.2094, 0.3122, 0.6386], ["Mo", "8f", 0.2247, 0.0725, 0.6468], ["O", "8f", 0.0027, 0.0753, 0.5799], ["O", "8f", 0.0268, 0.31, 0.4829], ["O", "8f", 0.1084, 0.1792, 0.4024], ["O", "8f", 0.1918, 0.363, 0.7453], ["O", "8f", 0.1893, 0.3658, 0.2648], ["O", "8f", 0.1996, 0.4388, 0.4862], ["O", "8f", 0.2119, 0.4809, 0.2419], ["O", "8f", 0.2284, 0.2511, 0.727]], "relaxed_in": "r²SCAN", "starting_structure": "a calculated one from the Materials Project"}, "ground_state": {"method": "r²SCAN", "program": "our DFT code", "energy_above_hull_meV_per_atom": 0, "magnetic_order": "none"}, "notes_on_the_results": {"notes": ["The defect's levels aren't settled, since at a charge of −4 the whole cell rearranged. Started from the same rearrangement, the perfect supercell gains nothing that matters in PBEsol, so the rearrangement is the defect's own, and reaches too far for this cell.", "The study goes on without counting those runs of the defect, so none of the numbers below is settled. As the Fermi level rises through the gap, the defect's charge goes from +2 to +1, then 0, then −1, then −3, then −4. (+2/+1) lies 0.50 eV above the valence-band top and 4.37 eV below the conduction-band bottom. (+1/0) lies 2.20 eV above the valence-band top and 2.67 eV below the conduction-band bottom. (0/−1) lies 2.35 eV above the valence-band top and 2.52 eV below the conduction-band bottom. (−1/−3) lies 2.78 eV above the valence-band top and 2.09 eV below the conduction-band bottom. It takes more than one electron at once (negative U), and there the charge −2 lies 0.34 eV higher. (−3/−4) lies 4.22 eV above the valence-band top and 0.65 eV below the conduction-band bottom.", "At a charge of −4, one O atom nearby moves 2.8 Å, into the empty site, and then has 1 O at 1.46 Å, while 2 other O atoms move 1.6 to 2.5 Å. At a charge of −3, with one unpaired electron and 96% of the atoms' spin on two O, one O atom nearby moves 3.4 Å, into the empty site, and then has 1 Bi at 1.99 Å and 1 Cs at 2.85 Å, while 3 other O atoms move 1.8 to 2.5 Å, and two O have formed a bond of 1.35 Å. At a charge of −1, with one unpaired electron and 98% of the atoms' spin on three O, one O atom nearby moves 3.0 Å, into the empty site, and then has 2 O at 1.36 Å. At a charge of 0, one O atom nearby moves 2.0 Å, into the empty site, and then has 2 O at 1.43 Å, while one other O atom moves 1.5 Å, and 4 atoms have between them formed 3 O–O bonds of 1.42 to 1.47 Å. At a charge of +1, with one unpaired electron and 99% of the atoms' spin on four O, one O atom nearby moves 1.9 Å, into the empty site, and then has 1 O at 1.29 Å, while one other O atom moves 1.8 Å, and 4 atoms have between them formed 2 O–O bonds of 1.29 Å.", "Formation energy, not settled: 5.22 eV with the Fermi level in mid-gap (2.60 eV at the valence-band top and −2.05 eV at the conduction-band bottom), under the conditions of growth that favour the defect most, with a chemical potential, counted from the element at 0 K, of −5.78 eV for Mo, in equilibrium with O₂ gas at 1000 K and 1 bar, solid Cs₂MoO₄ from the Materials Project and solid Bi₂MoO₆ from the Materials Project. Under the conditions that favour it least, it costs 4.40 eV more. Where the energy is below zero, the defect would form until it had moved the Fermi level.", "At a charge of −3 the defect can capture a hole from the valence-band top, which frees 2.44 eV. Its luminescence isn't settled, since the run at a charge of −2 with the atoms held didn't finish. This capture is at the level (−2/−3), 2.44 eV above the valence-band top and 2.43 eV below the conduction-band bottom. That isn't among the levels above, since the state at a charge of −2 misses being stable by 0.34 eV where it comes nearest. In that state, one O atom nearby moves 3.3 Å, into the empty site, and then has 1 O at 1.56 Å, while one other O atom moves 2.4 Å, and 3 atoms have between them formed 2 O–O bonds of 1.40 to 1.56 Å.", "At a charge of −4 and −6 at least one starting structure didn't settle, or rearranged the whole cell, and is left out. It didn't settle on every site, so a lower one may have been missed. At a charge of −4 or above, the vacancy's holes can bond the anions around it in many ways. So further starting structures brought those anions together, or moved one towards the empty site. The most promising new structures, if any, were also relaxed in r²SCAN, and count where it finds them clearly lower. A still lower one isn't ruled out.", "These further numbers aren't settled. Another state at a charge of −4 isn't counted, since the whole cell rearranged. If it is counted, then by r²SCAN's own states, at +2, +1, 0, −1, −2, −3, −4, −5 and −6, (−3/−4) lies 1.28 eV below the conduction-band bottom.", "The remaining notes are on the crystal's structure and ground state.", "The ground state's band edges weren't searched for again with spin–orbit coupling, so its gap with that may be too wide.", "Without spin–orbit coupling, a wide gap in r²SCAN of an oxide of Bi is typically within about 10% of the measured edge of absorption."], "on_the_method": {"known_error": "This sort of defect wasn't checked systematically, but donors' levels deeper than 0.1 eV were 0.4 eV from measured ones on average, and anion vacancies' 0.6 eV; formation energies were 0.5 eV off for Schottky and Frenkel pairs, nearly all in halides, and a like calculation of neutral oxygen vacancies was 0.8 eV off."}}, "run_times": {"this_property": ["Our DFT code, r²SCAN single point (52 atoms, 10 k-points): 12 s on 16 vCPUs (AMD EPYC).", "Our DFT code, HSE06 single point with band energies (52 atoms, 6 k-points, bands at 1 k-point): 6.3 min on 32 vCPUs (Intel Xeon).", "Our DFT code, r²SCAN single point with band energies (52 atoms, 20 k-points, bands at 4 k-points): 53 s on 16 vCPUs (Intel Xeon).", "Our DFT code, r²SCAN DFPT Γ-point phonons, permittivity and Born charges with their ground state (52 atoms, 10 k-points, further k-points of its own for the field's response): 4.5 min on 16 vCPUs (AMD EPYC).", "pydefect, finite-size charge corrections, 83 runs: 2 to 3 s each on 4 vCPUs (AMD EPYC), summing to 3.6 min.", "Its runs, timed or not, include those on the perfect crystal, and any on an element, but not those behind its hull of competing phases."]}}